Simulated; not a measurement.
{"material": "amorphous SiO₂/largely crystalline HfO₂ with an oxide layer of 50% Al and 50% Lu", "family": "dipole layers between amorphous silica and largely crystalline hafnia", "design": {"dopant": "Al", "codopant": "Lu", "share": 50}, "added_cations_1e14_per_cm2": {"Al": 3.63, "Lu": 3.63}, "method": "Learned potentials made this structure. NEP89 quenched the two films, and PET-MAD relaxed them, and then, with every mass set to 25 u, melted the middle of the stack at 5000 K, held it at 3200 K for 4.5 ps, cooled it to 1400 K in 9 ps and then to 100 K, and relaxed it. r²SCAN at 500 eV (PAW, Γ point, dipole correction) then relaxed it for up to 12 steps, towards 0.12 eV/Å. Atoms tagged 0 stayed where the potentials put them, and those tagged 2 moved as one body. The undoped stacks' and crystalline oxides' values were calculated beforehand in the DFT code, with the same PAW files. A threshold shift is the vacuum step of a blank, which is the same stack with a layer of HfO₂, less this stack's.", "check_against_measurements": "This method missed its check: for six elements, differences between mean shifts were 0.32 V off, where 0.25 was allowed and predicting no change gives 0.44. That supports a large change's direction, and not its size. The other quantities are unchecked. Measured with Al alone, in other stacks: +40 mV for each 10¹⁴/cm² (Suarez-Segovia et al., IEEE Electron Device Letters), and +0.12 V for 0.56 nm of its oxide (Zheng et al., IEEE Transactions on Electron Devices, 2022). No measured shift was compared for Lu.", "limits": "There is no silicon channel, gate metal or fixed charge, and the layer was put at the interface by hand. The potentials have no explicit long-range electrostatics. PET-MAD's energies favour large dipoles more than r²SCAN's do, so it probably exaggerates differences between layers. The slab's free faces can set its gap. The melt's height is fixed by an assumed volume for each oxide, which the added thickness mostly repeats.", "note": "This is one small glass. Its step scatters from glass to glass by 0.6 to 1.2 V, depending on the layer, so only the mean of many is a prediction. A state's shares are as the DFT code divides it among the atoms, and another division would give other shares.", "zero_of_the_shifts": "The blank only adds HfO₂ to HfO₂, which should shift nothing, yet its vacuum step lies 0.26 ± 0.05 V from that of the stack with no layer, for an unknown cause. So the zero of these shifts is unsure by about that much, and those from the blank were mostly more negative than the measured ones. This layer's mean shift is negative from the blank and positive from the stack with no layer, so the calculation doesn't show which way it moves a threshold.", "threshold_shift_of_all_cells_V": {"mean": -0.135, "standard_error": 0.084, "cells": 128, "mean_from_the_stack_with_no_layer": 0.13}, "r2SCAN": {"vacuum_step_hafnia_less_silica_eV": -1.196, "slab_gap_eV": 4.114, "highest_filled_state_shares": {"Si": 0.0, "O": 0.92, "Hf": 0.04, "Lu": 0.04, "Al": 0.0}, "lowest_empty_state_shares": {"Si": 0.02, "O": 0.5, "Hf": 0.36, "Lu": 0.07, "Al": 0.06}, "threshold_shift_V": -0.409, "largest_force_left_eV_per_angstrom": 0.092, "dopants": {"Al": {"effective_coordination_number": 3.86, "oxygen_bond_angstrom": 1.77, "share_of_its_oxygens_on_Si": 0.53, "share_of_its_oxygens_on_Hf": 0.4}, "Lu": {"effective_coordination_number": 4.58, "oxygen_bond_angstrom": 2.165, "share_of_its_oxygens_on_Si": 0.53, "share_of_its_oxygens_on_Hf": 0.53}}, "Si_O_Si_bridges": 41, "oxygens_on_one_Si": 14, "O_O_bonds": 0}, "structure_from_the_learned_potentials": {"cell_angstrom": [10.5, 10.5, 29.0], "elements": "Si Si O O Si O O Si O Si Si Si O O O O Si Si O O O O Si O O O O O Si O Si O O O O O Si O Si O Si O O O O O O O O O Si O Si Si Si Si O Si O O O O O Si Si O O O O O O Si O Hf O Hf O O O O O O O O O Hf O Hf Hf O O O O O O Hf Hf O Hf Hf O O O O O O Hf Hf O Hf Hf Hf O O Hf O Hf O O Hf O Hf O O Hf Hf O Hf O O O O O O Hf O O O O Hf O Hf O O O O O O O O O O Lu Al O Al Al Lu O Al Lu O O Lu", "tags": "01100001000110100010110101011010010101101011100000010111000111101101010122212111112121121221121211112112222111212221222222221211222111221122111111111111111111111111", "positions_angstrom": [[4.136, 7.156, 6.409], [9.95, 9.714, 13.168], [8.816, 7.177, 11.848], [8.192, 3.64, 8.727], [0.783, 10.255, 6.061], [3.46, 0.611, 9.093], [5.888, 6.121, 8.627], [4.739, 6.19, 11.63], [10.328, 5.417, 8.006], [1.398, 2.364, 6.554], [1.23, 7.497, 5.98], [6.929, 0.039, 13.62], [10.45, 9.056, 11.733], [1.045, 3.868, 6.13], [2.701, 2.743, 10.186], [9.166, 0.664, 8.926], [3.33, 0.616, 7.485], [4.938, 7.411, 9.024], [7.182, 1.897, 17.846], [4.761, 0.127, 6.946], [8.503, 4.88, 10.954], [5.921, 9.395, 14.092], [5.347, 4.935, 7.605], [3.076, 0.516, 11.783], [4.253, 4.158, 8.514], [6.112, 0.686, 12.301], [7.31, 9.97, 7.162], [0.768, 6.734, 10.367], [9.975, 7.745, 10.876], [4.71, 5.647, 6.29], [8.581, 3.44, 10.277], [0.608, 2.029, 7.935], [0.932, 1.259, 5.425], [1.054, 0.714, 10.176], [3.703, 7.352, 7.968], [4.131, 4.856, 10.979], [5.804, 9.42, 7.23], [7.196, 1.271, 14.68], [0.466, 4.726, 15.637], [8.168, 1.87, 6.78], [10.463, 1.547, 9.335], [9.794, 10.191, 6.657], [0.133, 0.665, 13.552], [5.231, 2.548, 10.529], [3.82, 6.366, 12.965], [0.265, 6.257, 5.536], [1.03, 7.616, 7.609], [5.348, 8.243, 6.162], [2.071, 10.156, 7.079], [5.714, 8.797, 8.734], [7.937, 3.423, 7.154], [10.068, 2.803, 10.271], [8.584, 0.428, 7.404], [2.619, 1.11, 10.351], [4.08, 3.572, 10.023], [1.178, 8.86, 15.377], [6.418, 3.913, 6.977], [10.377, 4.962, 6.443], [2.784, 7.264, 5.552], [4.461, 7.416, 10.578], [6.325, 6.174, 11.843], [5.932, 3.18, 13.069], [8.035, 5.289, 13.547], [0.256, 6.779, 8.774], [6.211, 2.241, 11.79], [8.356, 9.943, 13.138], [2.973, 2.084, 6.856], [9.505, 7.79, 9.292], [0.846, 8.879, 5.21], [4.656, 1.942, 18.047], [8.918, 4.305, 6.199], [7.898, 5.861, 12.088], [3.56, 0.291, 23.726], [10.18, 7.288, 22.263], [6.046, 2.039, 21.963], [8.24, 5.56, 19.652], [6.044, 5.538, 21.97], [4.229, 4.807, 17.862], [9.978, 3.676, 20.007], [2.482, 8.826, 14.446], [4.421, 7.253, 19.837], [1.708, 8.761, 18.796], [0.794, 9.037, 21.97], [3.657, 0.849, 14.518], [0.792, 5.54, 21.976], [0.291, 7.384, 18.254], [1.686, 2.354, 15.319], [2.267, 2.04, 23.355], [6.019, 0.36, 18.512], [8.808, 3.788, 23.731], [8.769, 2.044, 21.767], [7.301, 7.362, 19.866], [9.948, 0.298, 20.095], [3.522, 2.046, 21.771], [7.436, 0.368, 19.932], [10.179, 3.789, 22.26], [3.293, 2.043, 19.626], [1.814, 5.34, 14.838], [3.359, 1.812, 16.218], [8.649, 2.045, 19.452], [6.044, 9.038, 21.968], [7.232, 3.925, 15.845], [6.791, 5.687, 18.042], [3.52, 9.037, 21.774], [3.558, 3.788, 23.729], [8.766, 5.538, 21.774], [2.266, 5.538, 23.36], [3.379, 9.23, 19.712], [2.202, 1.511, 17.883], [8.46, 9.054, 19.676], [2.266, 9.037, 23.358], [0.744, 0.141, 18.486], [8.808, 0.291, 23.721], [8.807, 7.289, 23.733], [7.515, 9.037, 23.356], [1.137, 4.304, 17.045], [10.183, 0.289, 22.254], [6.367, 3.787, 23.781], [3.517, 5.538, 21.773], [7.517, 2.04, 23.351], [3.557, 7.288, 23.728], [4.932, 0.289, 22.256], [6.369, 0.291, 23.781], [1.117, 3.787, 23.787], [3.506, 5.26, 19.676], [7.515, 5.537, 23.358], [4.537, 9.399, 18.118], [6.097, 3.742, 17.677], [1.12, 0.29, 23.781], [1.117, 7.291, 23.79], [6.367, 7.289, 23.783], [7.395, 3.727, 19.47], [4.723, 0.374, 20.158], [2.162, 0.373, 20.042], [4.929, 3.788, 22.256], [8.769, 9.035, 21.773], [4.674, 3.685, 20.17], [9.772, 5.587, 18.385], [0.795, 2.041, 21.968], [4.93, 7.286, 22.257], [2.109, 3.724, 19.643], [5.792, 7.53, 18.151], [9.914, 7.432, 20.144], [7.046, 9.138, 18.034], [1.874, 6.075, 18.714], [1.285, 7.599, 16.427], [2.239, 3.649, 12.71], [0.951, 10.235, 16.287], [7.685, 2.426, 11.147], [9.79, 5.845, 15.751], [9.9, 1.635, 17.829], [9.952, 3.58, 14.97], [2.007, 1.741, 13.286], [8.553, 4.797, 15.076], [4.888, 3.066, 15.808], [0.666, 4.416, 18.79], [6.293, 2.814, 14.743], [10.242, 1.523, 15.664], [10.35, 8.735, 14.412], [2.642, 5.135, 13.312], [2.954, 6.128, 16.626], [4.701, 7.15, 16.607], [9.732, 9.085, 18.084], [4.02, 9.648, 13.352]]}, "structure_after_r2SCAN": {"cell_angstrom": [10.5, 10.5, 29.0], "elements": "Si Si O O Si O O Si O Si Si Si O O O O Si Si O O O O Si O O O O O Si O Si O O O O O Si O Si O Si O O O O O O O O O Si O Si Si Si Si O Si O O O O O Si Si O O O O O O Si O Hf O Hf O O O O O O O O O Hf O Hf Hf O O O O O O Hf Hf O Hf Hf O O O O O O Hf Hf O Hf Hf Hf O O Hf O Hf O O Hf O Hf O O Hf Hf O Hf O O O O O O Hf O O O O Hf O Hf O O O O O O O O O O Lu Al O Al Al Lu O Al Lu O O Lu", "tags": "01100001000110100010110101011010010101101011100000010111000111101101010122212111112121121221121211112112222111212221222222221211222111221122111111111111111111111111", "positions_angstrom": [[4.136, 7.156, 6.409], [9.952, 9.777, 13.077], [8.853, 7.188, 11.829], [8.192, 3.64, 8.727], [0.783, 10.255, 6.061], [3.46, 0.611, 9.093], [5.888, 6.121, 8.627], [4.756, 6.21, 11.62], [10.328, 5.417, 8.006], [1.398, 2.364, 6.554], [1.23, 7.497, 5.98], [6.997, 0.147, 13.633], [10.44, 9.11, 11.648], [1.045, 3.868, 6.13], [2.706, 2.762, 10.164], [9.166, 0.664, 8.926], [3.33, 0.616, 7.485], [4.938, 7.411, 9.024], [7.204, 2.007, 17.729], [4.761, 0.127, 6.946], [8.468, 4.874, 10.96], [5.992, 9.573, 14.243], [5.347, 4.935, 7.605], [3.11, 0.576, 11.762], [4.253, 4.158, 8.514], [6.099, 0.725, 12.325], [7.31, 9.97, 7.162], [0.78, 6.748, 10.359], [9.989, 7.765, 10.847], [4.71, 5.647, 6.29], [8.586, 3.442, 10.274], [0.608, 2.029, 7.935], [0.932, 1.259, 5.425], [1.06, 0.73, 10.177], [3.703, 7.352, 7.968], [4.179, 4.857, 10.979], [5.804, 9.42, 7.23], [7.353, 1.446, 14.586], [0.492, 4.815, 15.566], [8.168, 1.87, 6.78], [10.462, 1.553, 9.333], [9.794, 10.191, 6.657], [0.098, 0.742, 13.443], [5.245, 2.545, 10.495], [3.832, 6.375, 12.947], [0.265, 6.257, 5.536], [1.03, 7.616, 7.609], [5.348, 8.243, 6.162], [2.071, 10.156, 7.079], [5.714, 8.797, 8.734], [7.937, 3.423, 7.154], [10.076, 2.818, 10.261], [8.584, 0.428, 7.404], [2.623, 1.135, 10.334], [4.092, 3.578, 10.019], [1.209, 8.984, 15.261], [6.418, 3.913, 6.977], [10.377, 4.962, 6.443], [2.784, 7.264, 5.552], [4.442, 7.418, 10.563], [6.34, 6.254, 11.809], [5.965, 3.255, 12.996], [8.018, 5.366, 13.54], [0.256, 6.779, 8.774], [6.226, 2.264, 11.759], [8.354, 9.981, 13.06], [2.973, 2.084, 6.856], [9.5, 7.783, 9.27], [0.846, 8.879, 5.21], [4.677, 2.07, 17.927], [8.918, 4.305, 6.199], [7.901, 5.901, 12.069], [3.588, 0.392, 23.594], [10.208, 7.39, 22.13], [6.074, 2.14, 21.83], [8.261, 5.682, 19.537], [6.072, 5.639, 21.837], [4.225, 4.9, 17.724], [10.015, 3.769, 19.894], [2.5, 8.986, 14.316], [4.444, 7.355, 19.703], [1.726, 8.857, 18.677], [0.823, 9.138, 21.838], [3.684, 0.995, 14.473], [0.82, 5.64, 21.843], [0.313, 7.479, 18.103], [1.65, 2.446, 15.223], [2.295, 2.141, 23.222], [6.046, 0.467, 18.384], [8.836, 3.889, 23.598], [8.797, 2.145, 21.634], [7.319, 7.485, 19.746], [9.973, 0.388, 19.968], [3.55, 2.147, 21.638], [7.457, 0.477, 19.805], [10.208, 3.89, 22.127], [3.316, 2.143, 19.511], [1.816, 5.42, 14.74], [3.36, 2.006, 16.125], [8.674, 2.148, 19.332], [6.073, 9.139, 21.835], [7.274, 4.04, 15.814], [6.8, 5.795, 17.957], [3.548, 9.138, 21.641], [3.586, 3.889, 23.596], [8.794, 5.639, 21.642], [2.294, 5.638, 23.227], [3.4, 9.325, 19.582], [2.226, 1.613, 17.775], [8.492, 9.164, 19.542], [2.294, 9.138, 23.225], [0.777, 0.235, 18.367], [8.837, 0.392, 23.588], [8.835, 7.39, 23.6], [7.543, 9.138, 23.223], [1.173, 4.384, 16.96], [10.211, 0.39, 22.121], [6.395, 3.888, 23.648], [3.545, 5.639, 21.64], [7.545, 2.141, 23.218], [3.585, 7.389, 23.595], [4.961, 0.39, 22.124], [6.398, 0.392, 23.648], [1.145, 3.888, 23.654], [3.527, 5.364, 19.543], [7.543, 5.638, 23.225], [4.563, 9.502, 17.998], [6.111, 3.849, 17.613], [1.148, 0.391, 23.648], [1.145, 7.392, 23.658], [6.395, 7.39, 23.65], [7.433, 3.835, 19.364], [4.749, 0.476, 20.026], [2.188, 0.466, 19.92], [4.957, 3.889, 22.123], [8.797, 9.136, 21.64], [4.71, 3.793, 20.028], [9.797, 5.677, 18.281], [0.823, 2.142, 21.835], [4.958, 7.388, 22.124], [2.138, 3.827, 19.54], [5.828, 7.653, 18.036], [9.938, 7.536, 20.005], [7.084, 9.254, 17.907], [1.893, 6.183, 18.604], [1.358, 7.727, 16.306], [2.168, 3.717, 12.611], [0.941, 10.35, 16.16], [7.704, 2.392, 11.116], [9.845, 5.97, 15.699], [9.918, 1.731, 17.718], [9.944, 3.698, 14.914], [1.979, 1.807, 13.221], [8.578, 4.933, 15.065], [4.929, 3.207, 15.686], [0.696, 4.526, 18.695], [6.364, 2.958, 14.676], [10.166, 1.618, 15.556], [10.379, 8.802, 14.308], [2.589, 5.197, 13.2], [3.014, 6.248, 16.485], [4.76, 7.254, 16.477], [9.754, 9.176, 17.944], [4.128, 9.801, 13.338]]}, "run_times": ["melt and quench of 2 cells with the learned potential PET-MAD, 64 runs (164 atoms): 1,995 to 9,779 s each on 4 vCPUs (AMD EPYC, Intel Xeon).", "r²SCAN relaxation, 128 runs (164 atoms): 112 to 1,323 s each on 16 vCPUs (AMD EPYC, Intel Xeon).", "HSE06 single point, 4 runs (164 atoms): 465 to 847 s each on 16 vCPUs (AMD EPYC, Intel Xeon)."]}